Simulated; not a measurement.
{"formula": "YWN3", "space_group": "C2/c", "property": "point defect", "of": {"defect": "W on N's site", "site": ["N", "8f", 0.133, 0.2417, 0.154]}, "method": {"name": "r²SCAN supercell at one k-point, searched from several starting structures in PBEsol, relaxed in VASP, given its energies by single points in our DFT code, corrected for its size, and set against HSE06's band edges", "program": "VASP 6.6.1 for the supercells' structures, with our DFT code for their energies, our DFT code for the band edges and the permittivity, and pydefect 0.10.1 for the correction", "known_error": "This sort of defect wasn't checked systematically, but donors' levels deeper than 0.1 eV were 0.4 eV from measured ones on average, and anion vacancies' 0.6 eV; formation energies were 0.5 eV off for Schottky and Frenkel pairs, nearly all in halides, and a like calculation of neutral oxygen vacancies was 0.8 eV off. All those tests but the oxygen vacancies' had VASP's energies for the supercells, and not our DFT code's. The cells weren't relaxed again in our DFT code, which would usually change the energies only slightly. A capture's relaxation and emission peak are more sensitive to that."}, "notes": ["Where W has a partly filled d or f shell, its levels are less sure, since r²SCAN misplaces such a shell.", "The remaining notes are on the crystal's structure and ground state.", "The gap in r²SCAN is typically 20 to 30% too narrow, by our tests."], "caution": "Some of these results are doubtful; see the notes after them.", "structure": {"cell": {"a": 10.997, "b": 9.484, "c": 6.237, "beta": 111.24}, "sites": [["Y", "4e", 0, 0.0893, 0.25], ["Y", "4e", 0, 0.7059, 0.25], ["W", "8f", 0.2091, 0.4093, 0.2321], ["N", "8f", 0.1112, 0.1097, 0.6535], ["N", "8f", 0.133, 0.2417, 0.154], ["N", "8f", 0.143, 0.5011, 0.4436]], "relaxed_in": "r²SCAN", "starting_structure": "a calculated one from the Materials Project"}, "values": {"host_band_gap_eV": 3.38, "stable_charges": [2, 1, -1, -2], "further_charges_may_be_stable": true, "transition_levels": [{"charges": "+2/+1", "above_valence_band_eV": 1.93, "below_conduction_band_eV": 1.45}, {"charges": "+1/-1", "above_valence_band_eV": 2.85, "below_conduction_band_eV": 0.53}, {"charges": "-1/-2", "above_valence_band_eV": 3.06, "below_conduction_band_eV": 0.32}], "formation_energy_with_fermi_level_at_valence_band_top_eV": {"+2": 0.81, "+1": 2.74, "0": 5.72, "-1": 8.44, "-2": 11.49, "-3": 14.9}, "formation_energy_with_fermi_level_in_mid_gap_eV": 4.19, "growth_for_these_energies": {"favours_the_defect": "most", "chemical_potentials_from_elements_at_0_K_eV": {"W": 0.0, "N": -1.06}, "in_equilibrium_with": ["elemental W", "solid YN from the Materials Project"]}, "opposite_growth": {"chemical_potentials_from_elements_at_0_K_eV": {"W": -0.07, "N": -1.03}, "in_equilibrium_with": ["N₂ gas at 1000 K and 1 bar", "solid YN from the Materials Project"], "adds_to_formation_energy_eV": 0.1}, "unpaired_electrons": {"+2": 1, "+1": 0, "-1": 0, "-2": 1}, "capture_of_a_carrier": {"charge_before": 1, "captures": "hole", "zero_phonon_line_eV": 1.93, "relaxation_energy_eV": 0.38, "mean_phonon_energy_meV": 67, "huang_rhys_factor": null, "classical_barrier_to_nonradiative_capture_eV": null, "emission_peak_if_radiative_eV": 1.55, "emission_width_at_300_K_eV": 0.4}}, "ground_state": {"method": "r²SCAN", "program": "our DFT code", "energy_above_hull_meV_per_atom": 14, "magnetic_order": "none"}, "notes_on_the_results": {"notes": ["Charges from +2 to −3 were calculated, in a supercell of 60 atoms whose images lie 9.5 Å apart. There, at one mean-value k-point, away from Γ, VASP relaxed 22 defect structures with PBEsol, and then, with r²SCAN, the best at each charge that the defect held. A relaxation stops, often at its first step in the second functional, once it is predicted to gain under 4 meV more in the first or 8 meV in the second, and that gain is counted. One that runs out of steps may have up to 50 meV left. The size correction (after Kumagai and Oba) uses a static permittivity of 13.3 to 17.0 by axis. Of three sites it is on the one that is lowest at a charge of +1, by 0.87 and 1.06 eV in PBEsol. Its other charges were started only there, and on another site its levels may differ.", "Aligned by the mean electrostatic potential, HSE06's valence-band top lies 0.44 eV below r²SCAN's, and its conduction-band bottom 0.25 eV above r²SCAN's, whose gap is 2.69 eV with the supercell's settings. These values leave out spin–orbit coupling, which narrows the ground state's gap by 0.02 eV. Unless it is said below, a deep level stays put while those edges move, so its depth changes by that edge's shift.", "The formation energies and levels are from single points in our DFT code with r²SCAN, at the same k-point, on the structures that VASP relaxed: the perfect cell's and the defect's at charges of +2, +1, 0, −1, −2 and −3. The elements' energies are our DFT code's too, as the chemical potentials are. The structures, the spins, the orbitals that decide which states count and the relaxation that follows a capture are VASP's. So are r²SCAN's own gap and band edges above.", "The level (+1/−1) takes more than one electron at once (negative U), and there the charge 0 lies 0.13 eV higher.", "At a charge of +1, it has 4 N at 2.11 to 2.34 Å and 1 W at 2.45 Å, where N had 1 W at 1.78 Å and 1 Y at 2.28 Å (of which 1 Y is now 3.59 Å away), and lies 2.3 Å off the site, and one Y atom has moved 0.8 Å away from the defect's site. At a charge of +2, with one unpaired electron and 50% of the atoms' spin on one W, it has 5 N at 2.08 to 2.44 Å, where N had 1 W at 1.78 Å and 1 Y at 2.28 Å (of which 1 Y is now 3.80 Å away and 1 W is now 2.55 Å away), and lies 2.5 Å off the site, and one Y atom has moved 0.9 Å away from the defect's site. At a charge of −1, it has 3 N at 2.10 to 2.36 Å and 1 W at 2.47 Å, where N had 1 W at 1.78 Å and 1 Y at 2.28 Å (of which 1 Y is now 3.28 Å away), and lies 2.1 Å off the site. At a charge of −2, with one unpaired electron and 63% of the atoms' spin on two W, it has 3 N at 2.08 to 2.34 Å, where N had 1 W at 1.78 Å and 1 Y at 2.28 Å (of which 1 Y is now 3.20 Å away and 1 W is now 2.56 Å away), and lies 2.1 Å off the site.", "At a charge of +1 the defect can capture a hole from the valence-band top, which frees 1.93 eV. The atoms then move, by 3.5 amu^½ Å in mass-weighted distance, and give 0.38 eV to phonons, so the emission peaks at 1.55 eV. Of that relaxation, 0.20 eV is the correction for the cell's size, mostly for the ions' polarisation beyond it. The motion and its forces are only those within the cell. By the forces that set off that motion, the phonons' mean energy is 67 meV. That makes the band 0.38 eV wide at half its height in the cold, and 0.40 eV at 300 K. The classical barrier to capture and the Huang–Rhys factor are too sensitive to the small forces that were left on the initial structure to be given. Any error in HSE06's gap passes into these energies. Stiff modes rule the phonons' mean energy, and far softer ones the atoms' motion, so a Huang–Rhys factor made from that energy couldn't be trusted. This isn't the light of a transition within W's own d or f shells, which wasn't calculated. In our tests in GaN, this method's emission peaks were 0.15 to 0.9 eV too low.", "A separate search, for the crystal's doping limits, found this defect lower, with a formation energy at the valence-band top of −4.47 eV at a charge of +8, −4.47 eV at +7, −3.94 eV at +6, −3.10 eV at +5, −2.26 eV at +4 and −0.99 eV at +3 (for a charged state, that is VASP's energy plus the two codes' difference in this study), though perhaps on another site. So a stable charge or a level may be missing or wrong here.", "N₂ is taken as no richer than at 1000 K and 1 bar, and all else is at 0 K. The supercell's shape and volume were held, and the strain around this W reaches its images, so the formation energies may be too high or too low.", "Each charge's spin was chosen at a k-point that splits degenerate levels, and in PBEsol unless another came close there, so a higher one may be the true one. At a charge of +1, +2, −1 and −2 it has moved so far that it is really an interstitial beside a vacancy. Only the nearest neighbours are listed, so longer bonds may be left out. HSE06 often makes so wide a gap too narrow, by a few tenths of an eV or, in the widest, by over 2 eV, so levels may lie further from one edge or both than is given, and one just inside the true gap may be missed. The edges' error also passes into the formation energies of charged states, and of those with a shallow or localised carrier.", "The remaining notes are on the crystal's structure and ground state.", "The crystal lies 14 meV per atom above another structure of this formula, one from our own calculations in space group Pnma."]}, "run_times": {"this_property": ["Our DFT code, r²SCAN single point, 8 runs: from 11 s (20 atoms, 36 k-points) to 51 s (60 atoms, 1 k-point, spin-polarised, charged cell) on 4 vCPUs (Intel Xeon), summing to 4.2 min.", "Our DFT code, HSE06 single point with band energies (20 atoms, 36 k-points, bands at 7 k-points): 3.3 min on 16 vCPUs (AMD EPYC).", "Our DFT code, r²SCAN single point with band energies (20 atoms, 75 k-points, bands at 4 k-points): 19 s on 4 vCPUs (Intel Xeon Platinum 8488C).", "Our DFT code, r²SCAN DFPT Γ-point phonons, permittivity and Born charges with their ground state (20 atoms, 48 k-points, further k-points of its own for the field's response): 5 s on one H100 GPU.", "pydefect, finite-size charge corrections, 26 runs: 2 to 3 s each on 4 vCPUs, summing to 67 s.", "Its runs, timed or not, include those on the perfect crystal, and any on an element, but not those behind its hull of competing phases."]}}